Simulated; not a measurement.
{"formula": "Cr2PaSbO8", "space_group": "I-4m2", "property": "relaxed structure and formation energy", "method": {"name": "r²SCAN+U (U = 1 eV on Cr)", "program": "dft", "known_error": "On oxides and halides with a U in our tests, it missed measured formation enthalpies by 0.03 eV per atom and volumes by 1% on average."}, "notes": ["A learned potential took the relaxation's first steps, and DFT finished it. No distortion of lower symmetry was looked for, except any that an order of spins or orbitals brings, so the crystal may be unstable against one.", "The values with spin–orbit coupling rest on a further run, with no atom moved and the spins started along c. All the others leave it out. With Pa to Cm we haven't tested the coupling's effect on the formation energy against measurement, and it can differ much between functionals and between programs.", "The hull is built from a list of measured and predicted phases of these elements, in the same method. Most of those were relaxed by a learned potential and then loosely by DFT, which in a few left the potential's cell as it was.", "The energies of the metals with a U, and of O₂, F₂ and Cl₂, each have a shift that is fitted to measured formation enthalpies.", "A label such as Cr1 counts that element's sites, in the structure's order.", "Our list of phases has no other structure of this formula, so none was compared.", "Few compounds of Pa have been made, so a missing competing phase is likelier than usual.", "Protactinium has no stable isotope, so this crystal is radioactive.", "r²SCAN+U can choose the wrong magnetic order, or give one to a crystal that really has none."], "caution": "Some of these results are doubtful; see the notes after them.", "values": {"formation_energy_eV_per_atom": -2.326, "energy_above_hull_meV_per_atom": 324, "band_gap_eV": 0.42, "gap_is_direct": false, "least_direct_gap_eV": 0.51, "density_g_per_cm3": 6.06, "volume_Å3_per_atom": 13.35, "magnetic_order": "ferromagnetic", "kind_of_order_is_decided_in_this_method": false, "net_moment_μB_per_formula_unit": 4.0, "formation_energy_with_spin_orbit_eV_per_atom": -2.33, "band_gap_with_spin_orbit_eV": 0.42, "dimensions_of_bonding": 3, "is_polar": false, "nearest_neighbours_Å": {"Cr–O": 1.76, "Pa–O": 2.25, "Sb–O": 2.29}, "neighbours": {"Cr1": "4 O at 1.77 Å [CrO₄ tetrahedron, angles 92 to 119°]", "Cr2": "4 O at 1.76 Å [CrO₄ tetrahedron, angles 97 to 116°]", "Pa": "8 O (4 at 2.25 and 4 at 2.37 Å)", "Sb": "8 O (4 at 2.29 and 4 at 2.45 Å)", "O1": "1 Cr at 1.77 Å, 1 Sb at 2.29 Å and 1 Pa at 2.37 Å", "O2": "1 Cr at 1.76 Å, 1 Pa at 2.25 Å and 1 Sb at 2.45 Å"}, "shortest_distances_of_other_pairs_Å": {"Cr–Pa": 3.23, "Cr–Sb": 3.23, "Cr–Cr": 3.87, "Pa–Sb": 3.87}, "lowest_mixture_of_other_formulas": [{"formula": "CrPaO4", "space_group": "Pbcn", "share_of_atoms": 0.5, "formation_energy_eV_per_atom": -3.303, "structure_is_by_analogy": true}, {"formula": "CrSbO4", "space_group": "I4_1md", "share_of_atoms": 0.5, "formation_energy_eV_per_atom": -1.996, "structure_is_by_analogy": true}], "energy_above_that_mixture_meV_per_atom": 324}, "structure": {"cell": {"a": 7.04, "c": 6.468}, "sites": [["Cr", "2a", 0, 0, 0], ["Cr", "2c", 0, 0.5, 0.25], ["Pa", "2b", 0, 0, 0.5], ["Sb", "2d", 0, 0.5, 0.75], ["O", "8i", 0.18, 0, 0.1907], ["O", "8i", 0.3126, 0, 0.5692]], "relaxed_in": "r²SCAN+U (U = 1 eV on Cr)", "before_relaxation": {"source": "a calculated one from the Alexandria database", "space_group": "I-4m2", "cell": {"a": 7.109, "c": 6.54}, "sites": [["Cr", "2a", 0, 0, 0], ["Cr", "2c", 0, 0.5, 0.25], ["Pa", "2b", 0, 0, 0.5], ["Sb", "2d", 0, 0.5, 0.75], ["O", "8i", 0.1802, 0, 0.1937], ["O", "8i", 0.3117, 0, 0.5663]]}}, "notes_on_the_results": {"notes": ["Through its 4 O, Cr1 shares edges with 2 Pa, and corners with 4 Sb. Through its 4 O, Cr2 shares edges with 2 Sb, and corners with 4 Pa. Through its 8 O, Pa shares edges with 2 Cr and 4 Sb, and corners with 4 Cr. Through its 8 O, Sb shares edges with 2 Cr and 4 Pa, and corners with 4 Cr.", "The formation energy is relative to Cr's fitted energy, tetragonal Pa, rhombohedral Sb and O₂'s fitted energy.", "The magnetic order is undecided, since the lowest states are too close to rank with confidence.", "The gap depends on the order: in r²SCAN+U and on the same k-points, another state, with opposed spins and no net moment, has a gap that is 0.20 eV wider.", "Occupations of the d shells' natural orbitals, out of 1 for each spin, with U = 1 eV on Cr: Cr1, majority 0.96 × 2, 0.39 × 2, 0.34 and minority 0.31 × 2, 0.25, 0.19, 0.17; Cr2, majority 0.96 × 2, 0.37 × 3 and minority 0.30 × 2, 0.26, 0.19, 0.18.", "The electrons with a U may settle in several states, and this is the lowest that a search found in this cell.", "The band gap is indirect, from a point near k = (0, 0, 0.44) to Γ. Both edges of the gap belong to the majority spin. The least direct gap within one spin lies at Γ. Here k is in the reciprocal axes of the conventional cell.", "Spin–orbit coupling changes the gap by at most a third, and on average narrows the direct gaps by under a third of the least one, so the bands are taken not to be inverted by it.", "In our tests on oxides of tetravalent or pentavalent Cr, so narrow a gap in r²SCAN with a U was typically a quarter of HSE06's. So it may be several times too narrow, though the only one that we could set against measurement was too wide."]}, "run_times": {"relaxation_and_ground_state": ["The learned potential PET-OMat, first guess at the structure, which DFT may not use (12 atoms): 10 s on 4 vCPUs (AMD EPYC).", "r²SCAN+U single point, 21 runs: from 11 s (12 atoms, 72 k-points, light settings) to 68 s (24 atoms, 48 k-points, spin-polarised, light settings) on 4 vCPUs (Intel Xeon), summing to 13 min.", "r²SCAN+U single point, 8 runs (spin-polarised): from 17 s (24 atoms, 48 k-points, light settings) to 3.2 min (48 atoms, 64 k-points) on 16 vCPUs, summing to 7.6 min.", "r²SCAN+U search for the lowest filling of the orbitals, 2 runs (12 atoms, 3×3×3 k-mesh, spin-polarised, light settings): 10 to 26 s each on 4 vCPUs (Intel Xeon).", "r²SCAN+U relaxation (12 atoms, 5×5×5 k-mesh, spin-polarised, 6 steps): 51 s on 16 vCPUs (Intel Xeon).", "r²SCAN+U single point with band energies (12 atoms, 256 k-points, bands at 96 k-points, spin-polarised): 43 s on 16 vCPUs (Intel Xeon).", "r²SCAN+U single point with band energies, 2 runs (12 atoms, spin-polarised): 57 s (72 k-points, bands at 14 k-points) and 96 s (256 k-points, bands at 8 k-points) on 4 vCPUs (Intel Xeon).", "r²SCAN+U+SOC single point with band energies, 2 runs (12 atoms, 72 k-points): 47 s (bands at 14 k-points) and 3.4 min (with a search for the band edges over many further k-points) on 16 vCPUs (Intel Xeon).", "Together these used 4.6 vCPU-hours."]}}